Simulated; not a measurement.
{"formula": "Mg2Ag9Ga", "space_group": "P4/mmm", "property": "plasma frequency and Fermi velocity", "method": {"name": "r²SCAN", "program": "The DFT code and BoltzTraP2 26.3.1", "known_error": "In our tests on 28 metals, its plasma frequencies missed the measured ones by 13% in the median and were mostly too high, most of all in the magnets Fe and FeSn, at 1.7 and 2.6 times the measured."}, "notes": ["BoltzTraP2 interpolated the bands from 4224 irreducible k-points. The sums over the Fermi surface are at 300 K, without spin–orbit coupling. The plasma frequency is Drude's, unscreened. All electrons are taken to have one mean free path λ, which isn't calculated. Correlations that make electrons heavier are left out."], "structure": {"cell": {"a": 4.136, "c": 12.123}, "sites": [["Mg", "2g", 0, 0, 0.3326], ["Ag", "1c", 0.5, 0.5, 0], ["Ag", "2e", 0, 0.5, 0.5], ["Ag", "2h", 0.5, 0.5, 0.3319], ["Ag", "4i", 0, 0.5, 0.1639], ["Ga", "1a", 0, 0, 0]], "relaxed_in": "r²SCAN", "starting_structure": "a calculated one from the Alexandria database"}, "values": {"plasma_frequency_eV": 7.63, "rms_fermi_velocity_1e5_m_per_s": 11.6, "resistivity_times_mean_free_path_1e-16_ohm_m2": 10.2, "lowest_plasma_frequency_eV": 7.42, "highest_plasma_frequency_eV": 7.74, "resistivity_times_mean_free_path_along_best_axis_1e-16_ohm_m2": 9.82, "resistivity_times_mean_free_path_along_worst_axis_1e-16_ohm_m2": 10.9}, "ground_state": {"method": "r²SCAN", "program": "dft", "energy_above_hull_meV_per_atom": 14, "magnetic_order": "none"}, "notes_on_the_results": {"notes": ["The plasma frequency is 7.74 eV in the ab plane and 7.42 along c, with a root mean square of 7.63. On their own k-mesh, these sums have 0.28 states per eV and atom at the Fermi level.", "The resistivity times λ is 9.82 × 10⁻¹⁶ Ω m² in the ab plane and 10.9 along c, with a harmonic mean of 10.2."]}, "run_times": {"this_property": ["r²SCAN single point with band energies (12 atoms, 256 k-points, bands at 50 k-points): 23 s on 4 vCPUs (AMD EPYC).", "r²SCAN single point with band energies, 17 runs (12 atoms, 256 k-points): from 10 s to 30 s (both of those: bands at 544 k-points) on 16 vCPUs (AMD EPYC), summing to 6.2 min.", "BoltzTraP2, band interpolation and Boltzmann transport, 5 runs (12 atoms, 7 bands): from 16 s (105 irreducible k-points) to 48 s (1,632 irreducible k-points) on 4 vCPUs (AMD EPYC), summing to 2.2 min.", "BoltzTraP2, band interpolation and Boltzmann transport (12 atoms, 7 bands, 4,224 irreducible k-points): 93 s on 32 vCPUs (Intel Xeon).", "Together these used 2.6 vCPU-hours."]}}